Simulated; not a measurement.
{"formula": "Li9Al4Sn5", "space_group": "P-3m1", "property": "Bader charges", "method": {"name": "r²SCAN, with Bader's analysis of the density", "program": "our DFT code", "known_error": "In our tests on over 100 crystals, our DFT code's and VASP's mean charges of an element differed by 0.01 e in the median, and by about 0.3 e at most, in perchlorates, where our DFT code's match a calculation with all the electrons."}, "notes": ["Sites are numbered by element in the order of the structure's list, and are given only where an element's atoms differ by 0.05 e or more.", "A Bader charge is not an oxidation state: in a salt it's usually smaller, and in an alloy it also counts how the atoms share the space.", "Our own script averages the atoms' charges, and gives any maximum of the density on a bond between two like atoms of a non-metal or metalloid to those atoms.", "Electrons between the atoms, as in an electride, count as an atom's unless the density has a maximum there.", "The values leave out spin–orbit coupling."], "values": {"mean_charges_e": {"Li": 0.86, "Al": 0.44, "Sn": -1.91}, "charges_of_unlike_sites_e": {"Al1": 0.27, "Al2": 0.61, "Sn1": -2.33, "Sn2": -1.79, "Sn3": -1.81}, "mean_basin_volumes_Å3": {"Li": 4.1, "Al": 20.6, "Sn": 45.7}}, "structure": {"cell": {"a": 4.646, "c": 18.578}, "sites": [["Li", "1a", 0, 0, 0], ["Li", "2c", 0, 0, 0.1627], ["Li", "2d", "1/3", "2/3", 0.2334], ["Li", "2d", "1/3", "2/3", 0.4112], ["Li", "2d", "1/3", "2/3", 0.5548], ["Al", "2c", 0, 0, 0.3421], ["Al", "2d", "1/3", "2/3", 0.0612], ["Sn", "1b", 0, 0, 0.5], ["Sn", "2d", "1/3", "2/3", 0.7142], ["Sn", "2d", "1/3", "2/3", 0.9067]], "relaxed_in": "r²SCAN", "starting_structure": "a calculated one from the Open Quantum Materials Database"}, "ground_state": {"method": "r²SCAN", "program": "our DFT code", "energy_above_hull_meV_per_atom": 112, "magnetic_order": "none"}, "run_times": {"this_property": ["Our DFT code, r²SCAN single point with Bader charges (18 atoms, 324 k-points): 11 s on 16 vCPUs (AMD EPYC)."]}}